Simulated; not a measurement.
{"material": "P4₂/mnm CoGa₃(001) on I4/mmm NbPd₃(001)", "family": "joints between two conductors", "design": {"substrate": "NbPd3", "film": "CoGa3", "fit": 1}, "method": "One abrupt interface between two stoichiometric slabs in vacuum, at 0 K, with the film strained to the substrate. Indices are on the axes of each space group's standard setting. Each crystal was relaxed beforehand in r²SCAN+rVV10 in VASP. The learned potential PET-MAD ranked its faces and endings, and with D3 chose the arrangement, and but for magnetic metals and some other magnets set the film's thinning and inner displacements and each slab's far face, which DFT holds as they are. r²SCAN+rVV10 in our DFT code (PAW, 480 eV, dipole correction) relaxed up to 6 Å on each side of the interface, and the same atoms of each slab alone, for up to three pairs of endings. The values are those of the pair with the highest work of separation less the cost of its two cuts, which is the potential's less what the bare slabs gain in DFT.", "check_against_measurements": {"summary": "The works were compared with published values for 30 pairs. The 6 pairs of solid elements, whose values rest on estimated surface energies, were 0.27 J/m² off (root mean square), but the 24 of a metal on a carbide, nitride or boride, mostly measured as liquid drops and then raised by 28% (the median by which the solid metals' calculated surface energies exceed their liquids' measured surface tensions), were 1.3 J/m² too high on average, and their differences hardly beat predicting none (1.15 against 1.26 J/m²). The work functions of 41 faces, nearly all of elements, were 0.31 eV off, and 0.11 eV too low on average. Works between other compounds, and the distance, are unchecked. About a fifth of the library was added after this comparison: most of its magnets, ordered alloys and semimetals, every crystal of over 24 atoms, and those with Pr, Nd or a noble gas.", "properties": {"work of separation": {"bar": "missed, with an error in a change of 1.18 J/m², against a bar of 0.45 and 1.44 for predicting no change", "least_change_taken_as_resolved": "1.45 J/m²"}, "contact potential": {"bar": "missed, with an error in a change of 0.41 eV, against a bar of 0.30 and 0.82 for predicting no change", "least_change_taken_as_resolved": "0.45 eV"}}}, "warnings": ["Nothing tests how far the two crystals would react in time, or whether this interface could be grown. Other faces, endings or oxygen contents can give very different values."], "caution": "Some of these results are doubtful; see the notes after them.", "substrate": {"formula": "NbPd3", "space_group": "I4/mmm", "lattice_lengths_A": [3.896, 3.896, 7.995], "face": "(001)", "cells_in_the_ending": 1, "outer_planes_before_relaxing": "NbPd, Pd₂ at 2.0 Å", "on_the_relaxed_bare_face": "each element's outermost atom lies at a depth of 0.0 Å for Pd and 0.1 Å for Nb", "bare_work_function_eV": 4.77}, "film": {"formula": "CoGa3", "space_group": "P4_2/mnm", "lattice_lengths_A": [6.161, 6.161, 6.355], "face": "(001)", "cells_in_the_ending": 1, "outer_planes_before_relaxing": "Co₂Ga₂, Ga₄ at 1.6 Å", "on_the_relaxed_bare_face": "each element's outermost atom lies at a depth of 0.0 Å for Ga and 0.4 Å for Co", "note": "The lattice lengths are the unstrained crystal's, and the bare levels the strained film's.", "bare_work_function_eV": 4.67}, "fit": "2 cells of CoGa₃(001) on 5 of NbPd₃(001), with [1-10] along [120], in 75.9 Å² and 124 atoms; the film is strained by +0.0% and +0.0% in the plane and +0.2% along its normal", "values": {"work_of_separation_J_per_m2": 4.05, "shortest_distance_across_A": 2.39, "contact_potential_eV": -0.1}, "standard_errors": {"work_of_separation_J_per_m2": 0.1, "contact_potential_eV": 0.19, "shortest_distance_across_A": 0.06}, "definitions": {"work_of_separation_J_per_m2": "The energy to part the interface into two relaxed slabs, with the film still strained.", "shortest_distance_across_A": "The shortest distance between an atom of the substrate and one of the film.", "contact_potential_eV": "The film's work function less the substrate's, on the bare faces that join.", "standard_errors": "Rough allowances for tied endings, a field in a slab, charge in r²SCAN's bands or a semimetal's gap on the k-mesh. They aren't statistical, and leave out the method's own error."}, "search": ["the learned potential PET-MAD, with D3's dispersion, relaxed 64 placings of 6 pairs of endings, and has a work of separation of 4.15 J/m² for this one", "NbPd₃ ends, before relaxing and in one cell of its face, in NbPd, Pd₂ at 2.0 Å", "CoGa₃ ends, before relaxing and in one cell of its face, in Co₂Ga₂, Ga₄ at 1.6 Å"], "other_endings": ["in the same DFT with CoGa₃ ending in Ga₄, Co₂Ga₂ at 1.6 Å, which ranks 0.12 J/m² behind: contact potential −0.48 eV and work of separation 3.85 J/m², with a bare work function of 4.30 eV for CoGa₃ and Ga–Pd nearest across (its joined cell's furthest atom, of Ga, moved 1.14 Å)", "in the same DFT with CoGa₃ ending in Ga₂, Co₂Ga₂ at 1.6 Å (the cut goes through a plane of Ga₄, and leaves it partly filled, with Ga₂), which ranks 0.37 J/m² behind: contact potential −0.49 eV and work of separation 3.62 J/m², with a bare work function of 4.28 eV for CoGa₃ and Ga–Pd nearest across (its joined cell's furthest atom, of Ga, moved 1.43 Å; less sure, for a rearranged joined cell and a rearranged bare slab)", "another pair of endings ties with the first, in this ranking or in the potential's alone, so its values could have come first"], "bonding": "shortest distance across 2.39 Å (Co–Nb, the film's atom first); contacts within 1.17 times their covalent radii and 0.7 Å of both atoms' shortest: Co–Nb 9.2 per nm² at 2.39–2.88 Å, Ga–Pd 14.5 per nm² at 2.46–2.99 Å, Co–Pd 10.5 per nm² at 2.52–2.78 Å, Ga–Nb 10.5 per nm² at 2.68–2.85 Å", "structure": {"cell_A": [[3.896, 7.793, 0.0], [-7.793, 3.896, 0.0], [0.0, 0.0, 35.84]], "symbols": "Pd Pd Nb Pd Pd Pd Nb Pd Pd Pd Nb Pd Pd Pd Nb Pd Pd Pd Nb Pd Pd Pd Nb Pd Pd Pd Nb Pd Pd Pd Nb Pd Pd Pd Nb Pd Pd Pd Nb Pd Pd Pd Nb Pd Pd Pd Nb Pd Pd Pd Nb Pd Pd Pd Nb Pd Pd Pd Nb Pd Ga Ga Ga Ga Co Co Ga Ga Ga Ga Ga Ga Co Co Ga Ga Ga Ga Ga Ga Co Co Ga Ga Ga Ga Ga Ga Co Co Ga Ga Ga Ga Ga Ga Co Co Ga Ga Ga Ga Ga Ga Co Co Ga Ga Ga Ga Ga Ga Co Co Ga Ga Ga Ga Ga Ga Co Co Ga Ga", "substrate_atoms": 60, "positions_from_the_learned_potential_A": [[-1.95, 3.9, 6.69], [-3.89, 5.85, 6.69], [-3.89, 3.9, 8.54], [-1.95, 5.85, 8.56], [-3.89, 5.84, 10.57], [-1.95, 3.9, 10.57], [-1.95, 5.82, 12.54], [-3.89, 3.9, 12.55], [-1.93, 3.87, 14.56], [-3.9, 5.84, 14.55], [-4.03, 3.9, 16.48], [-1.97, 5.63, 16.69], [-1.95, 7.8, 6.69], [-3.89, 9.74, 6.69], [-3.89, 7.8, 8.54], [-1.95, 9.74, 8.56], [-3.89, 9.74, 10.57], [-1.95, 7.79, 10.57], [-1.95, 9.74, 12.54], [-3.9, 7.8, 12.55], [-1.95, 7.77, 14.5], [-3.86, 9.76, 14.58], [-3.76, 7.82, 16.45], [-1.73, 9.7, 16.75], [-5.84, 3.9, 6.69], [0.0, 1.95, 6.69], [-7.79, 3.9, 8.54], [-5.85, 5.85, 8.56], [0.0, 1.95, 10.57], [-5.84, 3.9, 10.57], [-5.84, 5.86, 12.55], [-0.0, 0.01, 12.56], [-5.84, 3.92, 14.52], [-0.0, 1.97, 14.57], [-7.64, 4.01, 16.52], [-5.82, 6.1, 16.68], [-5.84, 7.8, 6.69], [0.0, 5.85, 6.69], [0.0, 3.9, 8.54], [1.95, 5.85, 8.56], [0.0, 5.84, 10.57], [-5.84, 7.79, 10.57], [1.96, 5.86, 12.57], [-0.0, 3.89, 12.54], [1.95, 3.94, 14.55], [0.01, 5.81, 14.54], [0.04, 3.9, 16.59], [2.1, 5.69, 16.91], [1.95, 7.8, 6.69], [-3.89, 1.95, 6.69], [0.0, 7.8, 8.54], [-1.95, 1.95, 8.56], [-3.89, 1.95, 10.57], [1.95, 7.79, 10.57], [-1.95, 1.93, 12.57], [0.01, 7.78, 12.55], [1.96, 7.77, 14.61], [-0.02, 9.73, 14.5], [-0.12, 7.61, 16.45], [-2.27, 2.02, 16.7], [-7.52, 3.81, 29.12], [-6.44, 5.93, 29.13], [-3.67, 8.08, 29.15], [1.38, 5.55, 29.13], [-5.63, 7.57, 27.72], [-4.43, 9.96, 27.72], [1.79, 7.79, 27.79], [-0.16, 3.88, 27.79], [1.55, 5.47, 26.19], [-3.83, 8.16, 26.18], [-6.38, 6.06, 26.05], [-3.68, 11.46, 26.06], [-2.34, 7.42, 24.52], [0.08, 6.21, 24.52], [1.79, 7.79, 24.52], [-0.15, 3.89, 24.52], [-3.75, 11.49, 22.94], [-6.39, 6.04, 22.98], [-3.86, 8.22, 22.94], [1.57, 5.58, 22.82], [-5.6, 7.57, 21.4], [-4.45, 9.97, 21.28], [1.12, 7.33, 20.81], [-0.1, 3.92, 21.36], [1.75, 5.12, 19.44], [-3.6, 7.96, 20.18], [-6.23, 6.3, 19.53], [-7.55, 4.05, 20.08], [-2.29, 7.58, 18.32], [-0.03, 6.31, 18.47], [1.95, 7.81, 18.23], [-1.43, 4.16, 18.78], [-1.67, 5.76, 29.12], [-0.59, 7.88, 29.13], [-1.72, 2.23, 29.15], [-4.46, 3.61, 29.13], [0.22, 9.52, 27.72], [-2.49, 4.11, 27.72], [-4.06, 5.84, 27.79], [-2.11, 9.72, 27.79], [-4.29, 3.52, 26.19], [-1.88, 2.32, 26.18], [-0.53, 8.01, 26.05], [-1.73, 5.62, 26.06], [-0.4, 1.58, 24.52], [-5.77, 4.26, 24.52], [-4.06, 5.84, 24.52], [-2.1, 9.74, 24.52], [-1.73, 5.62, 23.0], [-0.53, 7.96, 22.9], [-1.9, 2.26, 22.86], [-4.26, 3.51, 22.88], [0.2, 9.55, 21.34], [-2.41, 4.13, 21.3], [-4.15, 5.73, 21.4], [-2.09, 9.79, 21.33], [-4.2, 3.54, 19.78], [-1.72, 2.01, 20.12], [-0.42, 8.86, 18.97], [-1.48, 6.31, 20.37], [-0.25, 1.85, 18.25], [-5.87, 4.19, 18.3], [-3.88, 5.8, 18.39], [-3.5, 9.83, 18.45]], "relaxed_positions_A": [[-1.95, 3.9, 6.69], [-3.89, 5.85, 6.69], [-3.89, 3.9, 8.54], [-1.95, 5.85, 8.56], [-3.89, 5.84, 10.57], [-1.95, 3.9, 10.57], [-1.94, 5.83, 12.53], [-3.88, 3.9, 12.54], [-1.96, 3.85, 14.58], [-3.9, 5.86, 14.53], [-4.09, 4.01, 16.43], [-1.95, 5.6, 16.74], [-1.95, 7.8, 6.69], [-3.89, 9.74, 6.69], [-3.89, 7.8, 8.54], [-1.95, 9.74, 8.56], [-3.89, 9.74, 10.57], [-1.95, 7.79, 10.57], [-1.94, 9.74, 12.53], [-3.9, 7.81, 12.55], [-1.94, 7.77, 14.49], [-3.85, 9.77, 14.56], [-3.7, 7.84, 16.43], [-1.66, 9.73, 16.79], [-5.84, 3.9, 6.69], [0.0, 1.95, 6.69], [-7.79, 3.9, 8.54], [-5.85, 5.85, 8.56], [0.0, 1.95, 10.57], [-5.84, 3.9, 10.57], [-5.85, 5.87, 12.53], [-0.02, 0.01, 12.55], [-5.84, 3.93, 14.49], [0.0, 1.96, 14.55], [-7.64, 4.01, 16.51], [-5.81, 6.2, 16.74], [-5.84, 7.8, 6.69], [0.0, 5.85, 6.69], [0.0, 3.9, 8.54], [1.95, 5.85, 8.56], [0.0, 5.84, 10.57], [-5.84, 7.79, 10.57], [1.96, 5.86, 12.57], [-0.01, 3.89, 12.55], [1.95, 3.94, 14.54], [-0.01, 5.81, 14.54], [-0.06, 3.8, 16.53], [2.1, 5.61, 16.91], [1.95, 7.8, 6.69], [-3.89, 1.95, 6.69], [0.0, 7.8, 8.54], [-1.95, 1.95, 8.56], [-3.89, 1.95, 10.57], [1.95, 7.79, 10.57], [-1.96, 1.93, 12.56], [0.02, 7.78, 12.56], [1.95, 7.78, 14.62], [-0.02, 9.73, 14.52], [-0.1, 7.59, 16.46], [-2.45, 2.06, 16.88], [-7.52, 3.79, 29.14], [-6.44, 5.91, 29.15], [-3.67, 8.06, 29.17], [1.38, 5.54, 29.15], [-5.63, 7.56, 27.74], [-4.44, 9.94, 27.74], [1.79, 7.78, 27.81], [-0.16, 3.86, 27.81], [1.55, 5.46, 26.21], [-3.83, 8.15, 26.2], [-6.38, 6.05, 26.07], [-3.68, 11.44, 26.08], [-2.35, 7.41, 24.54], [0.07, 6.19, 24.54], [1.79, 7.77, 24.54], [-0.15, 3.88, 24.54], [-3.75, 11.47, 22.94], [-6.41, 5.99, 22.95], [-3.86, 8.2, 22.94], [1.59, 5.56, 22.85], [-5.61, 7.56, 21.41], [-4.43, 9.94, 21.29], [1.18, 7.32, 20.82], [-0.09, 3.92, 21.37], [1.76, 5.09, 19.44], [-3.62, 7.96, 20.17], [-6.26, 6.31, 19.53], [-7.52, 4.06, 20.15], [-2.28, 7.57, 18.33], [-0.01, 6.34, 18.54], [1.98, 7.75, 18.24], [-1.38, 4.2, 18.83], [-1.67, 5.74, 29.14], [-0.6, 7.86, 29.15], [-1.72, 2.22, 29.17], [-4.47, 3.59, 29.15], [0.21, 9.5, 27.74], [-2.49, 4.1, 27.74], [-4.06, 5.83, 27.81], [-2.11, 9.71, 27.81], [-4.29, 3.51, 26.21], [-1.88, 2.3, 26.2], [-0.53, 8.0, 26.07], [-1.73, 5.6, 26.08], [-0.4, 1.56, 24.54], [-5.77, 4.25, 24.54], [-4.06, 5.83, 24.54], [-2.1, 9.72, 24.54], [-1.75, 5.59, 23.03], [-0.55, 7.9, 22.86], [-1.91, 2.24, 22.87], [-4.25, 3.48, 22.9], [0.21, 9.54, 21.34], [-2.4, 4.12, 21.3], [-4.18, 5.69, 21.37], [-2.07, 9.76, 21.3], [-4.15, 3.5, 19.73], [-1.71, 2.01, 20.13], [-0.39, 8.81, 18.99], [-1.48, 6.34, 20.44], [-0.27, 1.82, 18.23], [-5.86, 4.24, 18.32], [-3.88, 5.83, 18.43], [-3.46, 9.83, 18.46]], "largest_force_eV_per_A": 0.039}, "notes_on_the_results": {"warnings": ["The joined cell has rearranged, moving an atom of Ga in CoGa₃ by 1.4 Å, and another search could end elsewhere."]}, "run_times": ["structure search with the learned potential PET-MAD and D3 (124 atoms): 344 s on 16 vCPUs (AMD EPYC).", "r²SCAN+rVV10 relaxation of a slab in our DFT code, 7 runs (60 to 124 atoms): 54 to 499 s each on 16 vCPUs (AMD EPYC).", "r²SCAN+rVV10 single point of a slab in our DFT code, 7 runs (60 to 124 atoms): 107 to 289 s each on 16 vCPUs (AMD EPYC, Intel Xeon)."]}